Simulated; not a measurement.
{"film": "amorphous In–Ga oxide (In:Ga = 1:5)", "defect": "one added H", "method": "Plane-wave PAW DFT in VASP 6.6.1, with the potentials In_d, Ga_d_GW, Zn, O and H, at 450 eV, in a periodic amorphous cell of about 72 metal atoms, made self-consistent at the one k-point (¼, ¼, ¼). Each run begins with a rough one in PBEsol, which in a charged cell gives a BRMIX warning, as it starts from neutral atoms. Every run is a single point at a structure that r²SCAN relaxed in our DFT code, in a cell that a learned potential had quenched. A defect's structure is a minimum from a search about one site. It needn't be the lowest there, nor its charge the stable one. The cell has one defect for about 100 O, and a uniform background cancels any charge. Its O are matched to the perfect film's by the least movement, which also names any vacant site, and a distance from the defect is from the nearest of that site and its H. r²SCAN and LAK are meta-GGAs, and HSE06 is a screened hybrid. A quadrupole coupling, as NMR sees it, is C_Q = eQV_zz/h, where V_zz is the largest principal value in size of the electric field gradient at the nucleus, with the atoms at rest and no spin. η is that tensor's asymmetry, from 0 to 1, and near 1 the sign of C_Q means little. Q is 2.85783 for ²H, −25.58 for ¹⁷O, 772 for ¹¹⁵In, 107 for ⁷¹Ga and 122 for ⁶⁷Zn, in mb (Pyykkö, Mol. Phys. 116, 1328, 2018), the last good to 8%. The cores are frozen, so their polarisation is left out. The atoms described are any H, any hydroxyl's O, the nearest metal to any H on metal and, where electrons are trapped, the nearby metal or pair of metals whose spheres gain most s electrons in r²SCAN. Beside an H, those must also match the metals that hold the electrons in our DFT code. If that leaves no O or no metal, the most changed one is added, which is that within 4 Å whose 1s level the defect moves most, up or down. In, Ga and Zn count as bonded to O within 2.65, 2.35 and 2.5 Å, and to H within 2.45, 2.2 and 2.25, and H to O within 1.3.", "film's_making": "The film is modelled by 8 cubic, periodic and stoichiometric cells of 180 atoms, with no surface and no hydrogen of their own. A learned potential cooled each from a melt, at 10 K/ps from 1,900 to 700 K, at no pressure. r²SCAN relaxed the cells to zero pressure, though a cube keeps a shear stress of about 1 GPa, and aged them: it put a vacancy (neutral, and +2) or a proton at each O, or a hydride beside each metal atom, relaxed, undid that and relaxed again, and kept any form that was over 0.04 eV lower with no O–O or metal–metal bond. A wider search can still find lower ones. A sputtered or ALD film isn't made so, and its structure may differ.", "known_errors": "Against PySCF's r²SCAN with all electrons in 11 small molecules, the gradients at In, Ga and Zn were on average 10 to 12% too small with the usual potentials, and 2 to 4% with semicore ones, which free the next s and p shells. With either they were about 4% too small at O, and 3% too large at H. In four cells of amorphous InGaZnO₄, semicore potentials raised In's by 10%, Ga's by 9% and Zn's by 4%. No value here is corrected for that. In five defects' cells with the usual potentials, a cutoff of 600 eV or four k-points moved an element's in r²SCAN by under 1% on average. No larger cell was tried, and no second code has repeated a film.", "lab_check": "Against seven measured couplings of Zn, Ga and O in crystalline oxides and hydroxides, r²SCAN's median miss was 20%, which misses our bar of 15%, LAK's 20% and HSE06's 18%. r²SCAN's were 20 to 26% too small at three Ga, 43% at the one Zn, and up to 17% too large at three O. With semicore potentials, which we tried afterwards, its median miss was 18%. We found none at In or H, or in a film.", "series": "Quadrupole couplings: added H atoms in amorphous In–Ga oxide (In:Ga = 1:5)", "cell": {"name": "cell 4, site 73", "atoms_with_no_defect": "In12 Ga60 O108", "side_Å": 13.06, "film's_density_g/cm³": 5.5}, "charge": "−1", "hydrogen_is": "a hydroxyl", "atoms_within_4_Å_of_the_defect_or_described_below,_by_their_numbers_in_this_cell,_xyz_in_Å": "H 180: 0.00 0.00 0.00; O 144: 0.91 0.13 0.38; O 80: -1.17 -0.50 -1.01; Ga 42: 1.25 1.55 1.62; In 4: 2.24 -1.07 -0.98; Ga 12: -0.58 -0.18 -2.72; Ga 69: -2.80 0.46 -0.59; O 76: -0.48 2.92 -0.48; O 73: -2.53 1.22 1.08; O 95: 1.34 -0.45 -2.82; O 123: -0.85 -3.04 0.20; Ga 17: -0.78 -2.37 1.94; O 149: -2.38 -1.36 1.77; Ga 63: -2.10 -2.30 -0.99; Ga 30: -1.54 2.80 0.99; O 108: -0.22 2.49 2.29; O 147: -2.48 1.73 -1.87; O 170: 3.63 0.01 0.04; O 97: -0.16 1.54 -3.30; O 156: 2.22 2.82 0.72; In 3: 1.03 -1.14 3.33; O 107: 2.17 0.67 2.91; Ga 61: -2.52 0.27 2.76; O 93: 2.53 2.21 -1.69; Ga 27: 1.32 3.46 -0.88; O 121: -0.87 -2.90 -2.32; O 158: 1.92 -3.05 -1.29; O 118: -3.64 -1.20 -0.88; Ga 57: 1.87 1.40 -3.18; Ga 68: -1.12 2.97 -2.39; O 98: -0.94 0.31 3.86", "about_this_form": ["Its H is bonded as at charge +1, and metals nearby trap the two further electrons. Except in Ga-rich films with no In, such forms nearly always lie over their site's form at +1 in HSE06, even with the Fermi level at the conduction edge.", "The film doesn't go back once this defect is undone, so its changes include a lasting rearrangement."], "nuclei": [{"nucleus": "²H of atom 180", "is": "a hydroxyl's H", "neighbours_(and_how_many_O_each_metal_has)": "nearest O at 0.996 and 1.62 Å; its O has Ga at 1.92 Å (4 O), In at 2.24 Å (5 O)", "C_Q_MHz": {"r²SCAN": 0.2, "LAK": 0.198, "HSE06": 0.201}, "η": {"r²SCAN": 0.1, "LAK": 0.11, "HSE06": 0.1}}, {"nucleus": "¹⁷O of atom 144", "is": "a hydroxyl's O", "neighbours_(and_how_many_O_each_metal_has)": "Ga at 1.92 Å (4 O), In at 2.24 Å (5 O); H at 0.996 Å", "from_the_defect_Å": 1.0, "in_the_perfect_film": "Ga at 1.84 Å (4 O), In at 2.12 Å (5 O), In at 2.18 Å (5 O)", "moved_from_there_Å": 2.02, "in_the_perfect_film_in_r²SCAN": {"C_Q_MHz": 5.71, "η": 0.28}, "C_Q_MHz": {"r²SCAN": 6.78, "LAK": 6.61, "HSE06": 6.95}, "η": {"r²SCAN": 0.3, "LAK": 0.34, "HSE06": 0.3}}, {"nucleus": "¹¹⁵In of atom 3", "is": "a metal with a share of the trapped electrons", "neighbours": "O at 2.07, 2.18, 2.23 and 2.50 Å; nearest metal Ga at 2.60 Å", "from_the_defect_Å": 3.67, "in_the_perfect_film": "O at 2.05, 2.09, 2.09, 2.12 and 2.26 Å; nearest metal Ga at 3.04 Å", "moved_from_there_Å": 0.44, "s_electrons_gained_in_r²SCAN": 0.16, "in_the_perfect_film_in_r²SCAN": {"C_Q_MHz": -161, "η": 0.67}, "C_Q_MHz": {"r²SCAN": -403, "LAK": -411, "HSE06": -428}, "η": {"r²SCAN": 0.21, "LAK": 0.21, "HSE06": 0.2}}, {"nucleus": "⁷¹Ga of atom 17", "is": "a metal with a share of the trapped electrons", "neighbours": "O at 1.85, 1.86 and 1.90 Å; nearest metal In at 2.60 Å", "from_the_defect_Å": 3.16, "in_the_perfect_film": "O at 1.83, 1.84, 1.85 and 1.91 Å; nearest metal In at 3.05 Å", "moved_from_there_Å": 0.37, "s_electrons_gained_in_r²SCAN": 0.08, "in_the_perfect_film_in_r²SCAN": {"C_Q_MHz": -18.4, "η": 0.62}, "C_Q_MHz": {"r²SCAN": -16.5, "LAK": -18.0, "HSE06": -17.1}, "η": {"r²SCAN": 0.88, "LAK": 0.81, "HSE06": 0.86}}], "other_atoms_within_4_Å": {"columns": "the atom (and its neighbours), its distance from the defect in Å, C_Q in MHz in the perfect film in r²SCAN, the same here in r²SCAN, LAK and HSE06, and η here in r²SCAN", "rows": ["O 80 (Ga3, was InGa2) 1.62 5.08 -3.49 -3.35 -3.59 0.42", "Ga 42 (4 O) 2.57 17.7 -12.9 -12.9 -13.4 0.75", "In 4 (5 O) 2.66 137 -335 -333 -355 0.54", "Ga 12 (4 O, was 5 O) 2.78 22.5 26.2 26.3 27.1 0.19", "Ga 69 (5 O, was 4 O) 2.90 -12.2 18.3 18.6 19.0 0.48", "O 76 (Ga3) 3.00 4.82 4.79 4.44 4.99 0.82", "O 73 (Ga3) 3.01 5.31 5.74 5.36 5.95 0.22", "O 95 (In2Ga2) 3.15 -1.86 -1.49 -1.50 -1.42 0.84", "O 123 (Ga3) 3.16 5.31 5.52 5.18 5.72 0.24", "O 149 (InGa2) 3.26 3.62 3.52 3.39 3.56 0.15", "Ga 63 (5 O, was 4 O) 3.27 18.8 -16.8 -17.0 -17.5 0.69", "Ga 30 (4 O) 3.35 -11.7 15.2 15.2 15.6 0.96", "O 108 (Ga3) 3.39 5.93 4.91 4.68 5.07 0.35", "O 147 (InGa2) 3.56 4.29 -4.04 -3.86 -4.16 0.83", "O 170 (InGa2) 3.63 6.13 5.57 5.15 5.83 0.16", "O 97 (InGa3) 3.65 -1.48 0.89 0.80 0.99 0.42", "O 156 (Ga3) 3.67 4.25 4.32 4.07 4.42 0.24", "O 107 (InGa2) 3.69 6.43 5.82 5.40 6.05 0.51", "Ga 61 (5 O) 3.74 -12.7 15.7 15.7 16.3 0.27", "O 93 (Ga3) 3.76 4.36 4.36 -4.11 4.58 0.99", "Ga 27 (5 O) 3.80 -7.9 -9.6 -9.5 -9.9 0.72", "O 121 (Ga3) 3.81 4.25 4.47 4.20 4.67 0.31", "O 158 (InGa2, was InGa) 3.83 5.54 5.86 5.50 6.10 0.56", "O 118 (Ga3) 3.93 6.67 5.65 5.32 5.82 0.38", "Ga 57 (4 O, was 5 O) 3.94 28.4 -31.7 -31.9 -33.0 0.78", "Ga 68 (5 O) 3.97 -23.9 -21.7 -21.8 -22.4 0.92", "O 98 (InGa3, was InGa2) 3.98 5.14 -2.74 -2.67 -2.84 0.99"]}, "run_times": ["r²SCAN ground state, with core levels and field gradients, in VASP, 2 runs (180 to 181 atoms): 686 to 709 s each on 16 vCPUs (AMD EPYC, Intel Xeon).", "LAK ground state, with core levels and field gradients, in VASP (181 atoms): 540 s on 16 vCPUs (Intel Xeon).", "HSE06 ground state, with core levels and field gradients, in VASP (181 atoms): 4,499 s on 16 vCPUs (AMD EPYC)."]}